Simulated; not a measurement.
{"formula": "Sr4Zr3TiO12", "space_group": "P-1", "property": "point defect", "of": {"defect": "Ti vacancy"}, "method": {"name": "r²SCAN supercell at one k-point, searched from several starting structures in PBEsol, corrected for its size, and set against HSE06's band edges", "program": "VASP 6.6.1, with our DFT code for the band edges and the permittivity, and pydefect 0.10.1 for the correction", "known_error": "This sort of defect wasn't checked systematically, but donors' levels deeper than 0.1 eV were 0.4 eV from measured ones on average, and anion vacancies' 0.6 eV; formation energies were 0.5 eV off for Schottky and Frenkel pairs, nearly all in halides, and a like calculation of neutral oxygen vacancies was 0.8 eV off."}, "notes": ["Charges from +4 to −4 were calculated, in a supercell of 80 atoms whose images lie 11.5 Å apart. There, at one mean-value k-point, away from Γ, VASP relaxed 79 defect structures with PBEsol, and then, with r²SCAN, the best at each charge that the defect held. A relaxation stops, often at its first step in the second functional, once it is predicted to gain under 4 meV more in the first or 8 meV in the second, and that gain is counted. One that runs out of steps may have up to 50 meV left. The size correction (after Kumagai and Oba) uses a static permittivity of 65 to over 200 by axis.", "The remaining notes are on the crystal's structure and ground state.", "In a wide-gap oxide of Ti, V, Nb, Ta, Mo or W, the gap in r²SCAN is typically 0 to 15% below the measured edge of absorption, by our tests."], "caution": "Some of these results are doubtful; see the notes after them.", "structure": {"cell": {"a": 5.736, "b": 5.742, "c": 8.138, "alpha": 89.94, "beta": 89.97, "gamma": 89.94}, "sites": [["Sr", "2i", 0.0022, 0.4805, 0.7416], ["Sr", "2i", 0.4975, 0.9778, 0.7421], ["Zr", "1a", 0, 0, 0], ["Zr", "1b", 0, 0, 0.5], ["Zr", "1e", 0.5, 0.5, 0], ["Ti", "1h", 0.5, 0.5, 0.5], ["O", "2i", 0.0636, 0.9849, 0.2511], ["O", "2i", 0.2023, 0.7017, 0.9663], ["O", "2i", 0.2417, 0.7264, 0.5309], ["O", "2i", 0.2735, 0.241, 0.5287], ["O", "2i", 0.2985, 0.2022, 0.9694], ["O", "2i", 0.4424, 0.4916, 0.2592]], "relaxed_in": "r²SCAN", "starting_structure": "a calculated one from the Materials Project"}, "values": {"host_band_gap_eV": 4.24, "stable_charges": null, "transition_levels": [{"charges": "+4/+3", "above_valence_band_eV": 0.22, "below_conduction_band_eV": 4.02}, {"charges": "+3/+2", "above_valence_band_eV": null, "below_conduction_band_eV": null}, {"charges": "+2/0", "above_valence_band_eV": null, "below_conduction_band_eV": null}, {"charges": "0/-4", "above_valence_band_eV": 1.57, "below_conduction_band_eV": 2.66}], "formation_energy_with_fermi_level_at_valence_band_top_eV": {"+4": 2.04, "+3": 2.26, "+2": null, "+1": 4.92, "0": 6.09, "-1": 7.99, "-2": 9.65, "-4": 12.39}, "formation_energy_with_fermi_level_in_mid_gap_eV": 3.92, "growth_for_these_energies": {"favours_the_defect": "most", "chemical_potentials_from_elements_at_0_K_eV": {"Ti": -8.85}, "in_equilibrium_with": ["the phases into which the crystal would decompose, in its place", "O₂ gas at 1000 K and 1 bar", "solid SrTiO₃ from the Materials Project", "solid Sr₄Ti₃O₁₀ from the Materials Project"]}, "opposite_growth": {"chemical_potentials_from_elements_at_0_K_eV": {"Ti": -0.28}, "in_equilibrium_with": ["the phases into which the crystal would decompose, in its place", "solid SrTiO₃ from the Materials Project", "solid Sr₄Ti₃O₁₀ from the Materials Project", "solid Ti₂O from the Materials Project"], "adds_to_formation_energy_eV": 8.58}, "unpaired_electrons": {"+4": 0, "+3": 1, "+2": 0, "0": 0, "-4": 0}}, "ground_state": {"method": "r²SCAN", "program": "our DFT code", "energy_above_hull_meV_per_atom": 14, "magnetic_order": "none"}, "notes_on_the_results": {"notes": ["Aligned by the mean electrostatic potential, HSE06's valence-band top lies 0.73 eV below r²SCAN's, and its conduction-band bottom 0.40 eV above r²SCAN's, whose gap is 3.11 eV with the supercell's settings. Unless it is said below, a deep level stays put while those edges move, so its depth changes by that edge's shift.", "The level (0/−4) takes more than one electron at once (negative U), and there the charge −1 lies 0.32 eV higher, −2 lies 0.40 eV higher and −3 lies 0.34 eV higher with its hole self-trapped (and its self-interaction taken out).", "At a charge of −4, its 6 nearest O (at first 1.99 Å away) move about 0.25 Å outwards. At a charge of 0, one O atom nearby moves 1.8 Å, and then has 2 O at 1.46 Å. At a charge of +3, with one unpaired electron and 89% of the atoms' spin on two O, one O atom nearby moves 1.8 Å, into the empty site, and then has 2 O at 1.47 Å, while one other O atom moves 1.4 Å, and 5 atoms have between them formed 3 O–O bonds of 1.34 to 1.47 Å. At a charge of +4, one O atom nearby moves 1.9 Å, into the empty site, and then has 1 O at 1.28 Å, while one other O atom moves 1.3 Å, and 4 atoms have between them formed 2 O–O bonds of 1.28 to 1.32 Å.", "At a charge of −2 it or the atoms near it can rearrange, but the best such structure that was found misses being stable by 0.40 eV where it comes nearest: one O atom nearby moves 2.1 Å, and then has 1 O at 1.46 Å.", "These energies put the crystal 14 meV per atom above its competing phases of other formulas, which is within the functional's error, so it is taken as level with them, which narrows the chemical potentials' range or fixes them.", "At a charge of 0 the defect can capture an electron from the conduction-band bottom, which frees 2.34 eV. Its luminescence isn't settled, since with the atoms held the charge of −1 didn't stay on the defect, so these numbers are only for information. The atoms then move, by 7.6 amu^½ Å in mass-weighted distance, and give 2.78 eV to phonons, which is more than that, so it gives off no light. Of that relaxation, 0.24 eV is the correction for the cell's size, mostly for the ions' polarisation beyond it. The motion and its forces are only those within the cell. By the forces that set off that motion, the phonons' mean energy is 19 meV, and so the Huang–Rhys factor is 147. The two states' parabolas cross 0.02 eV up, which is the classical barrier to capture without light. Any error in HSE06's gap passes into these energies. This capture is at the level (0/−1), 1.90 eV above the valence-band top and 2.34 eV below the conduction-band bottom. That isn't among the levels above, since the state at a charge of −1 misses being stable by 0.32 eV where it comes nearest. In that state, with one unpaired electron and 89% of the atoms' spin on two O, one O atom nearby moves 1.2 Å, and then has 1 O at 1.36 Å.", "At a charge of −2 or above, the vacancy's holes can bond the anions around it in many ways. So further starting structures brought those anions together, or moved one towards the empty site. The most promising new structures, if any, were also relaxed in r²SCAN, and count where it finds them clearly lower. A still lower one isn't ruled out. That near the valence-band top, and at so high a charge, (+4/+3) may not lie in the gap at all, given the error of the correction for the cell's size.", "The closed shell at a charge of +2 came out unstable beside a stable open one, from whose structure it wasn't started. So a lower form or spin of it may have been missed, and its energy and levels aren't settled. With the Fermi level at the valence-band top, Zr on Ti's site and a distant vacancy of Zr together cost 2.2 eV less, so there this vacancy may turn into such a pair.", "These numbers aren't settled, and are only for information. The charges that came out stable are +4, +3, 0 and −4. With the Fermi level at the valence-band top, the formation energy came out at 4.17 eV at a charge of +2. Counted from the valence-band top, the runs put the level (+3/0) at 1.28 eV.", "With the Fermi level at the valence-band top, the formation energy is 11.16 eV at a charge of −3. By these runs that charge is never stable.", "O₂ is taken as no richer than at 1000 K and 1 bar, and all else is at 0 K. With the Fermi level less than 1.14 eV below the conduction-band bottom its energy is below zero, so it would form until it had pushed the Fermi level back.", "The level (+4/+3) lies inside r²SCAN's own valence band, and would leave the gap if it moved with that edge to HSE06's. By this method, the last hole at a charge of +4 is bound hardly more deeply, if at all, than one that traps itself in the perfect crystal, which gains 0.68 eV with its self-interaction avoided. So it may belong or pass to the host, and that charge may not be stable. Its structure at a charge of +2 isn't described here, and may differ by bonds that are broken or made. Only the nearest neighbours are listed, so longer bonds may be left out. In such a compound of Ti, HSE06's gap may be too wide as well as too narrow, and the levels' depths err with it. The edges' error also passes into the formation energies of charged states, and of those with a shallow or localised carrier."]}, "run_times": {"this_property": ["Our DFT code, r²SCAN single point (20 atoms, 36 k-points): 22 s on 4 vCPUs (Intel Xeon Platinum 8488C).", "Our DFT code, HSE06 single point (20 atoms, 24 k-points): 62 s on 16 vCPUs (AMD EPYC).", "Our DFT code, r²SCAN single point with band energies (20 atoms, 64 k-points, bands at 4 k-points): 23 s on 4 vCPUs (Intel Xeon Platinum 8488C).", "Our DFT code, r²SCAN DFPT Γ-point phonons, permittivity and Born charges with their ground state (20 atoms, 36 k-points, further k-points of its own for the field's response): 3.0 min on 4 vCPUs (Intel Xeon 6975P-C).", "Our DFT code, r²SCAN DFPT Γ-point phonons with their ground state (20 atoms, 150 k-points): 2.1 min on 16 vCPUs (AMD EPYC).", "pydefect, finite-size charge corrections, 84 runs: 2 to 5 s each on 4 vCPUs, summing to 3.4 min.", "Its runs, timed or not, include those on the perfect crystal, and any on an element, but not those behind its hull of competing phases."]}}